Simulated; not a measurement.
{"fragment": "MoOCl", "formula": "MoOCl", "covered_by": "O*, 12 in the cell, or 8.9 a nm²", "face": "Mo₃Si(110)", "about": "Part of a network of reactions for the thermal atomic layer deposition of Mo3Si on itself. The slab was cut from the crystal at rev-vdW-DF2's lattice (a = 4.891 Å), and is 6.7 Å thick, with its lowest 44% of atoms held and Si outermost. In rev-vdW-DF2 it had the lowest surface energy of 15 endings of 5 low-index faces that aren't polar, each in its smallest cell, at chemical potentials midway between those of the film's equilibria with its two neighbouring solids. In rev-vdW-DF2's tests of this slab with Cl, CO and an adatom, a finer k-mesh than the energies' moved an energy of adsorption by up to 0.008 eV (0.5%), a wider cell (where the site was the same) by 0.005 eV (0.3%), and more held layers by 0.05 eV (3.1%), where the percentages are of those energies' mean size.", "method": "Plane-wave PAW DFT in our DFT code. rev-vdW-DF2 made the structures and vibrations, from starts that learned potentials proposed, and r²SCAN+rVV10, optB88-vdW and RPBE are single points on those structures. optB88-vdW is close kin to rev-vdW-DF2, so their agreement shows little. RPBE has no dispersion, so it binds large fragments too weakly, to the slab and to each other. A star marks what is adsorbed. Energies are electronic, with no zero-point energy unless they say so. PET-MAD ran with D3 dispersion. The slab is Mo48Si24, with its lowest 32 atoms held, in a cell of 1.35 nm² by 22.5 Å, with a dipole correction. Its k-mesh is 2×2 shifted for structures and 3×3 shifted for energies, which are extrapolated from a Gaussian smearing of 0.2 eV. Each energy had a search for lower electronic states. rev-vdW-DF2's also tested for a magnet, and the other methods have spin only where it found one. In a bond or a structure the slab's atoms are marked (s) and the layer's (l), and z is from the slab's highest atom under the layer alone. Atoms count as bonded within 1.22 times the sum of their covalent radii plus 0.1 Å, and hollows of different stacking aren't told apart. Wavenumbers are with the slab held still, so by the reduced mass the stretch of a bond to one of its atoms is too low, by up to about half where that atom is much the lighter. The layer is held still too, so the stretch of a heavy atom's bond to one of its light atoms can be several times too low. The layer's copies are spectators, and whatever the equation names is added to them. Every structure has that same count, which stay whole on the slab but are arranged anew, and its energy is taken against the layer alone, as its own search arranged it, which needn't be the lowest way. What is added can squeeze the spectators into the rest of a small cell, which can cost more than on a wide face at this coverage. Only a metal atom that is added, bare or in a complex, may bond to spectators, and not if one of its ligands is their like. Any other bond to one counts as another species, and so as another step. Whether such a layer would form, or last at a process's temperature, isn't tested here.", "the_layer_alone_in_rev-vdW-DF2": {"copies_by_their_bonds": {"O to 2 Mo and 1 Si": 12}}, "known_errors": ["Against 9 binding energies of H, O and small molecules on Ru, Rh and Ir, derived from measurements, the mean absolute error was 0.33 eV (29% of the mean size) in rev-vdW-DF2, 0.49 (43%) in r²SCAN+rVV10, 0.33 (29%) in optB88-vdW and 0.29 (25%) in RPBE. In rev-vdW-DF2, all of them were too strong. RPBE's error is mostly that of NH₃ and two alkanes, which it binds too weakly or not at all. In rev-vdW-DF2, 7 differences between them of over 0.2 eV (0.61 on average) were 25% off, and 100% had the right sign. So rev-vdW-DF2 missed our pass mark (0.2 eV and 25%, with differences under 50% off and 85% right in sign). Trends between faces are barely tested. No measured case had a halogen, a precursor or a large ligand, or was on Mo or a compound.", "In all 26 whole reactions that were checked against tabulated enthalpies (of metal halides, carbonyls and RuO₄), all four methods put the way from the gaseous precursor to the film too far uphill, by a mean 1.6 to 1.9 eV a molecule (47% to 57% of the mean size). Their spread doesn't show this error, and how it's shared among the steps is unknown.", "That check is of clean faces. Among spectators only two values were checked, water's binding among O on Ru and CO's barrier to burning among O on Rh (with 0.44 of a layer, against the measured 0.5), and the mean absolute error was 0.18 eV (20% of the mean size) in rev-vdW-DF2, 0.33 (37%) in r²SCAN+rVV10, 0.18 (21%) in optB88-vdW and 0.27 (30%) in RPBE. These are too few for a pass.", "A lower arrangement may exist. A fragment that is no step's reactant has seldom had such a start.", "Of 161 random states and tops on covered faces, a search twice as long from another seed found one lower by over 0.1 eV for 29 (18%), by 1.12 eV at most, and only a higher one for 25. It found one for 1 of the 2 that had none.", "In 14 random cases with no spin in the narrower cells, VASP's r²SCAN+rVV10 gave the saddles' heights over their two ends within 0.008 eV of this program's on average (1.0% of their mean size), and 0.04 eV at worst."], "search": "The learned potential PET-MAD relaxed 64 starts, and then 48 changes to the lowest. Some were set aside, as it bonded to a spectator (16 starts). Another learned potential relaxed the lowest again. DFT relaxed 5 of the proposed structures.", "reaction": "MoOCl(g) → MoOCl*", "its_energy_eV": {"covered": {"rev-vdW-DF2": -4.96, "r²SCAN+rVV10": -4.99, "optB88-vdW": -4.92, "RPBE": -3.61, "range": "1.38 eV, 30% of their mean size (0.07 eV without RPBE)", "signs": "agree"}, "clean": {"rev-vdW-DF2": -5.2, "r²SCAN+rVV10": -5.09, "optB88-vdW": -5.09, "RPBE": -3.94}}, "rise_from_the_clean_face_eV": {"rev-vdW-DF2": 0.25, "r²SCAN+rVV10": 0.11, "optB88-vdW": 0.16, "RPBE": 0.33, "range": "0.22 eV, 104% of their mean size (0.14 eV without RPBE)", "signs": "agree"}, "in_rev-vdW-DF2": {"bonded": "Mo to 3 Mo and 3 Si; O to 1 Si", "bonded_on_the_clean_face": "Mo to 3 Mo and 2 Si; O to 1 Mo and 1 Si", "bonds_to_the_slab_Å": {"Mo1–Si(s)": [2.4, 2.53, 2.78], "Mo1–Mo(s)": [2.89, 2.9, 3.21], "O3–Si(s)": [1.66]}, "own_bonds_Å": {"Mo1–Cl2": 2.26, "Mo1–O3": 1.92}, "bader_charge_e": -0.7, "bader_charges_e": {"Mo1": 1.0, "Cl2": -0.43, "O3": -1.27}, "work_function_eV": {"the_layer_alone": 5.59, "with_it": 5.78}, "to_the_nearest_spectators_Å": ["O3–O(l) 2.83", "Mo1–O(l) 3.34", "Mo1–O(l) 3.53"], "structure_Å": "Mo1 0.00 0.00 1.10; Cl2 0.84 -1.16 2.85; O3 -1.23 1.28 1.82; Mo(s) 0.45 -0.65 -1.70; Mo(s) -1.55 0.74 -1.62; Mo(s) 0.97 2.13 -0.61; Si(s) -1.50 2.26 0.50; Si(s) 2.31 0.01 0.05; Si(s) -1.51 -1.47 -0.06; O(l) -2.93 3.09 0.47; O(l) -0.20 3.31 0.69; O(l) 1.77 -2.99 0.43"}, "notes_on_the_results": {"doubts": ["MoOCl*, with the layer, moves an atom of the slab by about 0.89 Å, so it doesn't simply lie on the face as that was cut."]}, "run_times": ["a search for a fragment's layers with the learned potential PET-MAD (104 atoms): 3,660 s on 16 vCPUs (AMD EPYC).", "anneals by molecular dynamics, and relaxations with a learned potential, and not DFT (84 atoms): 90 s on one shared H100.", "relaxations with a learned potential, and not DFT, 2 runs (84 to 87 atoms): 1 to 2 s each on one shared H100.", "rev-vdW-DF2 relaxation of a slab in our DFT code, 10 runs (84 to 87 atoms): 78 to 242 s each on 16 vCPUs (AMD EPYC, Intel Xeon).", "rev-vdW-DF2 single point on a slab in our DFT code, with a search for lower electronic states, 3 runs (84 to 87 atoms): 54 to 610 s each on 16 vCPUs (AMD EPYC, Intel Xeon).", "a search for a fragment's poses with the learned potential PET-MAD (75 atoms): 342 s on 16 vCPUs (AMD EPYC).", "a search for a fragment's poses among spectators with the learned potential PET-MAD (87 atoms): 315 s on 16 vCPUs (AMD EPYC).", "r²SCAN+rVV10 single point on a slab in our DFT code, with a search for lower electronic states, 2 runs (84 to 87 atoms): 214 to 275 s each on 16 vCPUs (AMD EPYC).", "optB88-vdW single point on a slab in our DFT code, with a search for lower electronic states, 2 runs (84 to 87 atoms): 55 to 90 s each on 16 vCPUs (AMD EPYC).", "RPBE single point on a slab in our DFT code, with a search for lower electronic states, 2 runs (84 to 87 atoms): 38 to 67 s each on 16 vCPUs (AMD EPYC).", "rev-vdW-DF2 force constants of an adsorbate by finite differences in our DFT code (87 atoms): 324 s on 16 vCPUs (AMD EPYC)."]}